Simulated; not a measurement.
{"formula": "Sr3Ca2Si2N6", "space_group": "C2/c", "property": "relaxed structure and formation energy", "method": {"name": "r²SCAN", "program": "dft", "known_error": "On compounds other than oxides and halides in our tests, it missed measured formation enthalpies by 0.06 eV per atom and volumes by 1.6% on average. Its competing phases and elements may have used any of our builds. Put on one zero, their energies agreed within 0.13 meV per atom in nine of ten, but about one magnetic run in fifty ended in another state."}, "notes": ["A learned potential took the relaxation's first steps, and DFT finished it. No distortion of lower symmetry was looked for, except any that an order of spins or orbitals brings, so the crystal may be unstable against one.", "The hull is built from a list of measured and predicted phases of these elements, in the same method. Most of those were relaxed by a learned potential and then loosely by DFT, which in a few left the potential's cell as it was.", "A label such as Sr1 counts that element's sites, in the structure's order.", "The formation energy is relative to fcc Sr (ferromagnetic in r²SCAN, unlike the real metal; the moments lower that metal by about 8 meV per Sr atom), fcc Ca, diamond Si and N₂ molecules.", "Our list of phases has no other structure of this formula, so none was compared.", "The gap in r²SCAN is typically 20 to 30% too narrow, by our tests."], "values": {"formation_energy_eV_per_atom": -1.291, "energy_above_hull_meV_per_atom": 0, "cohesive_energy_eV_per_atom": 4.95, "band_gap_eV": 2.21, "gap_is_direct": false, "least_direct_gap_eV": 2.37, "density_g_per_cm3": 3.96, "volume_Å3_per_atom": 15.58, "magnetic_order": "none", "dimensions_of_bonding": 3, "is_polar": false, "nearest_neighbours_Å": {"Si–N": 1.72, "Ca–N": 2.33, "Sr–N": 2.48}, "neighbours": {"Sr1": "6 N (2 at 2.48, 2 at 2.71 and 2 at 2.97 Å)", "Sr2": "7 N at 2.55 to 3.21 Å [1 more N at 3.52 Å]", "Ca": "5 N at 2.33 to 2.60 Å", "Si": "4 N at 1.72 to 1.82 Å and 1 Si at 2.45 Å [SiN₄ tetrahedron, angles 95 to 114°]", "N1": "1 Si at 1.72 Å, 2 Ca at 2.33 and 2.49 Å and 3 Sr (1 at 2.55, 1 at 2.68 and 1 at 2.71 Å)", "N2": "1 Si at 1.74 Å, 2 Ca at 2.44 and 2.46 Å and 3 Sr (1 at 2.48, 1 at 2.82 and 1 at 2.83 Å)", "N3": "2 Si at 1.80 and 1.82 Å (85° apart), 1 Ca at 2.60 Å and 4 Sr at 2.75 to 3.21 Å"}, "shortest_distances_of_other_pairs_Å": {"Ca–Si": 2.97, "Sr–Si": 3.25, "Sr–Sr": 3.27, "Ca–Ca": 3.33, "Sr–Ca": 3.36}, "lowest_mixture_of_other_formulas": [{"formula": "Sr5Si2N6", "space_group": "C2/c", "share_of_atoms": 0.6, "formation_energy_eV_per_atom": -1.197, "structure_is_from": "the Materials Project"}, {"formula": "Ca5Si2N6", "space_group": "C2/c", "share_of_atoms": 0.4, "formation_energy_eV_per_atom": -1.348, "structure_is_from": "the Materials Project"}], "energy_above_that_mixture_meV_per_atom": -34}, "structure": {"cell": {"a": 9.923, "b": 6.396, "c": 13.016, "beta": 101.28}, "sites": [["Sr", "4e", 0, 0.1101, 0.25], ["Sr", "8f", 0.0607, 0.2371, 0.9959], ["Ca", "8f", 0.1535, 0.4229, 0.7166], ["Si", "8f", 0.2219, 0.3626, 0.4228], ["N", "8f", 0.0602, 0.4558, 0.371], ["N", "8f", 0.1579, 0.0662, 0.6516], ["N", "8f", 0.2196, 0.0802, 0.4404]], "relaxed_in": "r²SCAN", "before_relaxation": {"source": "a guess, made by putting other elements into another crystal's structure, and relaxing or resizing it with learned potentials", "space_group": "C2/c", "cell": {"a": 9.931, "b": 6.401, "c": 13.001, "beta": 101.31}, "sites": [["Sr", "4e", 0, 0.1079, 0.25], ["Sr", "8f", 0.0594, 0.2366, 0.9956], ["Ca", "8f", 0.1531, 0.4237, 0.7174], ["Si", "8f", 0.2222, 0.3628, 0.4227], ["N", "8f", 0.0611, 0.4579, 0.3713], ["N", "8f", 0.1581, 0.0678, 0.6523], ["N", "8f", 0.2171, 0.0806, 0.4403]]}}, "notes_on_the_results": {"notes": ["Through its 6 N, Sr1 shares faces with 2 Sr, edges with 2 Sr, 4 Ca and 2 Si, and corners with 4 Sr (Sr–N–Sr 129 to 166°), 2 Ca and 4 Si. Through its 7 N, Sr2 shares faces with 2 Sr, edges with 3 Sr, 2 Ca and 4 Si, and corners with 4 Sr, 7 Ca and 2 Si. Through its 5 N, Ca shares edges with 4 Sr, 1 Ca and 2 Si, and corners with 8 Sr, 2 Ca (Ca–N–Ca 100°) and 2 Si. Through its 4 N, Si shares edges with 5 Sr, 2 Ca and 1 Si, and corners with 4 Sr and 2 Ca.", "The relaxed crystal is itself among the listed phases, one built by analogy with a form of Ba₃Ca₂Si₂N₆.", "No moments survive from a start with parallel spins.", "The band gap is indirect, from the zone-boundary point k = (1, 0, 0) to Γ. The least direct gap lies at Γ. Here k is in the reciprocal axes of the conventional cell."]}, "run_times": {"relaxation_and_ground_state": ["The learned potential PET-MAD, first guess at the structure, which DFT may not use (26 atoms): 11 s on 4 vCPUs (AMD EPYC).", "r²SCAN single point, 2 runs (26 atoms): 10 s (30 k-points, spin-polarised) and 10 s (96 k-points) on 16 vCPUs (AMD EPYC).", "r²SCAN relaxation (26 atoms, 30 k-points, 5 steps): 17 s on 16 vCPUs (AMD EPYC).", "r²SCAN single point with band energies, 2 runs (26 atoms, 30 k-points): 9 s (bands at 18 k-points) and 18 s (bands at 78 k-points) on 16 vCPUs (AMD EPYC).", "Together these used 18 vCPU-minutes."]}}